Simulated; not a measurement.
{"formula": "La4Ni3Cu", "space_group": "Pmm2", "property": "optical response and colour of a metal", "method": {"name": "r²SCAN", "program": "dft", "known_error": "In our tests on 21 metals, its reflectance near 633 nm missed the measured one by 4 percentage points in the median, but by 19 to 28 in copper, TiN and AuAl₂, and in an earlier test by 38 in VN."}, "notes": ["The spectrum is that of independent particles, without local fields or spin–orbit coupling. The free electrons' damping isn't calculated, but taken as 0.1 eV. The transitions between bands are smeared by 0.1 eV, and their lifetimes, which would smooth peaks and dips, are left out.", "A reflectance is a flat surface's at normal incidence, and the colour is that of its mirror reflection in daylight. They and ε are means over polarisations. The film is free-standing and has that mean ε, and the sunlight is AM1.5G. The sphere is far smaller than the wavelength, and a value for a range is a mean over photon energy.", "r²SCAN misplaces the f levels of La, so the transitions from or to them are unreliable.", "The lowest plasmon is taken as the first energy at which ε₁ rises through zero with an ε₂ under 2, or under 5 if that zero is sharp. The strongest peak of energy loss can lie far higher. Over 8 eV ε₁ often grazes zero, so the plasmon can be many eV wide, and another zero could have counted. Its energy hasn't been tested against measurement."], "values": {"unscreened_plasma_energy_of_free_electrons_eV": 3.93, "least_unscreened_plasma_energy_over_polarisations_eV": 3.1, "polarisation_of_plasmon_and_onset": "along b", "lowest_plasmon_eV": 11.51, "interband_onset_eV": null, "reflectance_percent": {"450 nm": 54, "550 nm": 57, "633 nm": 58, "650 nm": 58}, "permittivity_at_633_nm": {"ε1": -3.2, "ε2": 21}, "interband_ε2": {"0.5 eV": 53, "0.75 eV": 36, "1 eV": 33, "1.25 eV": 28, "1.5 eV": 25, "2 eV": 20, "3 eV": 13, "5 eV": 5.7}, "plasmonic_quality_−ε1/ε2_at_633_nm": 0.16, "colour_CIELAB": {"L*": 80, "a*": 0, "b*": 2, "C*": 2}, "sunlight_absorbed_by_an_opaque_piece_percent": 40, "daylight_through_a_10_nm_film_percent": 24, "width_of_hyperbolic_range_eV": 0.0, "absorption_of_a_small_sphere_in_water_um2_per_um3": {"400 to 700 nm": 17, "700 to 1350 nm": 5.4}, "mean_interband_ε2_from_800_to_2500_nm": 33}, "structure": {"cell": {"a": 3.864, "b": 4.46, "c": 10.829}, "sites": [["La", "1a", 0, 0, 0], ["La", "1b", 0, 0.5, 0.2784], ["La", "1c", 0.5, 0, 0.5013], ["La", "1d", 0.5, 0.5, 0.761], ["Ni", "1a", 0, 0, 0.7036], ["Ni", "1b", 0, 0.5, 0.56], ["Ni", "1c", 0.5, 0, 0.2012], ["Cu", "1d", 0.5, 0.5, 0.0697]], "relaxed_in": "r²SCAN", "starting_structure": "a calculated one from the Alexandria database"}, "ground_state": {"method": "r²SCAN", "program": "dft", "energy_above_hull_meV_per_atom": 9, "magnetic_order": "none"}, "notes_on_the_results": {"notes": ["The free electrons' plasma energy is 3.93 eV (3.9 along a, 4.6 along b and 3.1 along c). The plasmon is given for light polarised along b, where the crystal conducts best. With the transitions between bands, the lowest plasmon lies at 11.51 eV, where that polarisation's ε₁ rises through zero and ε₂, with the free electrons' part, is 0.77.", "For light polarised along b, the ε₂ of the transitions between bands is already over 1 at 0.3 eV, the lowest energy that is looked at, so no onset is given. A clear window, in which it stays under 1 just above the plasmon, is looked for only where the plasmon lies under 5 eV.", "At 633 nm, depending on the polarisation, it reflects 60% along a, 56% along b and 57% along c, a contrast of 4 points.", "The absorption of a small sphere of it in water has no strong, clear peak between 0.5 and 5 eV, but rises to 95 μm² per μm³ by 5 eV. The sphere's plasmon needs ε₁ near −3.5 and a small ε₂.", "From 1.49 eV to 1.91 eV, ε₁ is negative for one polarisation and positive for another, and that is the widest of several such stretches. But to count as hyperbolic it has to be larger in size than ε₂ in both, and no such range is 0.05 eV wide. Within that stretch it comes nearest at 1.76 eV, where ε is −6.2 + 25i along a, −4.8 + 18i along b and 1.6 + 24i along c."]}, "run_times": {"this_property": ["r²SCAN single point with independent-particle optics (8 atoms, 324 k-points, 162-point k-mesh for the optics, 178 bands, k·p interpolation between the k-points): 3.3 min on 4 vCPUs (AMD EPYC)."]}}